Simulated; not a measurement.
{"formula": "ZrTaN", "space_group": "P4/nmm", "property": "vacancy", "of": {"defect": "Zr vacancy", "charge": 0}, "method": {"name": "r²SCAN supercell, relaxed in a fixed cell", "program": "dft", "known_error": "In 25 pure metals the vacancy's energy was 0.3 eV from the measured one on average and up to 1.1 eV off; no alloy or metallic compound was checked, and of magnetic compounds only two oxides, whose O vacancies were 0.3 and 0.9 eV too high."}, "notes": ["It is in a supercell of 48 atoms that repeats every 9.4 Å.", "In the compound the chemical potential of Zr is at most its element's, and wherever it is lower, the vacancy costs less by as much.", "The values leave out spin–orbit coupling."], "values": {"formation_energy_with_its_atom_put_in_its_element_eV": 3.8, "the_same_with_no_atom_moved_eV": 4.65, "element_as": "ω-Zr (space group P6/mmm, lower in r²SCAN than its usual form)", "change_of_net_moment_muB": 0.0}, "structure": {"origin_choice": 2, "cell": {"a": 3.34, "c": 7.779}, "sites": [["Zr", "2c", 0.25, 0.25, 0.1442], ["Ta", "2c", 0.25, 0.25, 0.5878], ["N", "2c", 0.25, 0.25, 0.859]], "relaxed_in": "r²SCAN", "starting_structure": "a calculated one from the Alexandria database"}, "ground_state": {"method": "r²SCAN", "program": "dft", "energy_above_hull_meV_per_atom": 33, "magnetic_order": "none"}, "notes_on_the_results": {"notes": ["Relaxing moves the nearest atoms: 5 N by 0.09 Å outwards.", "A learned potential (PET-OMat) gave DFT its first guess, and found no other low minimum by pushing the atoms around this vacancy."]}, "run_times": {"this_property": ["The learned potential PET-OMat, relaxations of a supercell with a vacancy (47 atoms, 1 defect position): 18 s on 16 vCPUs (Intel Xeon).", "r²SCAN relaxation in a fixed cell, 2 runs (3×3×3 k-mesh): 22 s (48 atoms, 5 steps) and 27 s (47 atoms, 6 steps) on 16 vCPUs (AMD EPYC).", "r²SCAN single point, 3 runs (47 atoms): from 25 s (3×3×3 k-mesh, spin-polarised) to 49 s (200 k-points) on 16 vCPUs (AMD EPYC), summing to 1.7 min.", "r²SCAN single point (47 atoms, 3×3×3 k-mesh): 47 s on 4 vCPUs (Intel Xeon).", "r²SCAN single point, 2 runs (6 atoms): 4 s (216 k-points) and 5 s (1,600 k-points) on 4 vCPUs.", "Together these used 48 vCPU-minutes.", "Its runs, timed or not, include those on the perfect crystal, but not any shared ones behind its element's energy."]}}